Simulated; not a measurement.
{"material": "amorphous Zr₀.₆Ti₀.₄O₁.₂₂N₀.₅₂ on GaN", "family": "amorphous insulators on GaN and silicon carbide", "design": {"channel": "GaN", "host": "Zr", "guest": "Ti", "share": 0.4, "nitrogen": 0.3}, "what": "one periodic stack of amorphous Zr₀.₆Ti₀.₄O₁.₂₂N₀.₅₂ and GaN(0001), with two interfaces", "formula": "Ga120Ti16Zr24H18N144O53", "method": "Quenched from the melt with the learned potential PET-MAD, and partly relaxed in r²SCAN with the channel's inner planes held. The barriers use this stack's line-up, HSE06 edges for the channel, and dielectric-dependent PBE0 edges for the vibrating glass. The channel is two mirrored halves, whose backs are capped with hydrogen and face each other across a gap.", "check_against_measurements": {"summary": "Barriers for holes were compared with 18 photoemission values from three groups, mostly of simple oxides on GaN. A change of insulator within one group's values was 0.63 eV off, against 1.03 eV for predicting no change, but among the metal oxides alone it was hardly better than predicting no change. Barriers for electrons failed the same check (1.6 eV off, no better than no change), and oxynitrides, the interface's own dipole and the other properties are unchecked.", "properties": {"barrier for holes": {"bar": "missed, with an error in a change of 0.63 eV, where 0.5 was allowed and predicting no change gives 1.03", "least_change_taken_as_resolved": "0.65 eV"}}, "failed": {"barrier for electrons": "an error in a change of 1.63 eV, against a bar of 0.50 and 1.60 for predicting no change"}}, "known_limit": "Against 12 measured cases on GaN and SiC, ten of this method's conduction edges were within about 0.8 eV, as often high as low. MgO's was about 3 eV too low, and that of an oxide of Al and Ti 1.5 eV too high. So a change in the barrier for electrons between insulators was no better than predicting none.", "caveats": ["By our own rule, a cell is partly crystallised if its cations' strongest Bragg peak is over half a perfect crystal's. Glassy ones have 0.15 to 0.4 of it, and some lie between.", "The hybrid's gaps of these glasses can miss those of real films by about 2 eV either way. Silica's is 9.9 eV against a measured 8.9 (Afanas'ev and Stesmans, 2000), and MgO's barriers on GaN are 2.3 eV for holes and 0.1 for electrons, against a measured 1.2 and 2.8 (Supardan and colleagues, 2019)."], "against_photoemission": "This very pair wasn't compared. In the check's ZrO₂ on GaN, the insulator's conduction edge over the channel's valence edge is 0.32 eV below one group's measured value, and the barrier for holes is 0.75 eV above one group's measured value. Nitrogen moves the valence edge, and this design may miss by another amount.", "quench_ps": 13.8, "partly_crystallised": false, "strongest_bragg_peak_of_the_cations": 0.236, "barriers_ev": {"electrons": 0.558, "holes": -0.124}, "r2scan_gap_at_one_k_point_ev": 1.975, "largest_force_left_ev_angstrom": 0.14, "structure_from_learned_potential": {"lattice_angstrom": [[9.567, 5.524, 0.0], [-9.567, 5.524, 0.0], [0.0, 0.0, 44.68]], "sites_fractional": [["Ga", 0.0027, 0.4983, 0.6297], ["Ga", 0.1658, 0.8406, 0.6279], ["Ga", 0.9917, 0.9993, 0.6278], ["Ga", 0.1667, 0.3281, 0.6276], ["Ga", 0.3301, 0.6668, 0.6282], ["Ga", 0.3365, 0.1697, 0.6254], ["Ga", 0.4978, 0.503, 0.6281], ["Ga", 0.6583, 0.8322, 0.6287], ["Ga", 0.5039, 0.0047, 0.6269], ["Ga", 0.6694, 0.3405, 0.6273], ["Ga", 0.8297, 0.6714, 0.6281], ["Ga", 0.8365, 0.1678, 0.6266], ["N", 0.1645, 0.6708, 0.6153], ["N", 0.3358, 0.0019, 0.6132], ["N", 0.1645, 0.1614, 0.6131], ["N", 0.3303, 0.4991, 0.6139], ["N", 0.4949, 0.8347, 0.6135], ["N", 0.5035, 0.3397, 0.6132], ["N", 0.6623, 0.6677, 0.6132], ["N", 0.8255, 0.9973, 0.6129], ["N", 0.6696, 0.1732, 0.6136], ["N", 0.8382, 0.5059, 0.6151], ["N", 0.9972, 0.8342, 0.6137], ["N", 0.0034, 0.3339, 0.6131], ["Ga", 0.1663, 0.6671, 0.5706], ["Ga", 0.3337, 0.9998, 0.5694], ["Ga", 0.1658, 0.1658, 0.5695], ["Ga", 0.3331, 0.4998, 0.57], ["Ga", 0.4997, 0.8333, 0.5698], ["Ga", 0.5011, 0.335, 0.5694], ["Ga", 0.666, 0.6669, 0.5698], ["Ga", 0.8321, 0.9992, 0.5696], ["Ga", 0.6673, 0.1677, 0.5697], ["Ga", 0.8348, 0.5013, 0.5704], ["Ga", 0.9995, 0.8333, 0.5699], ["Ga", 0.0007, 0.3336, 0.5697], ["N", 0.0, 0.5, 0.5555], ["N", 0.1667, 0.8333, 0.5555], ["N", 0.0, 0.0, 0.5555], ["N", 0.1667, 0.3333, 0.5555], ["N", 0.3333, 0.6667, 0.5555], ["N", 0.3333, 0.1667, 0.5555], ["N", 0.5, 0.5, 0.5555], ["N", 0.6667, 0.8333, 0.5555], ["N", 0.5, 0.0, 0.5555], ["N", 0.6667, 0.3333, 0.5555], ["N", 0.8333, 0.6667, 0.5555], ["N", 0.8333, 0.1667, 0.5555], ["Ga", 0.0, 0.5, 0.5117], ["Ga", 0.1667, 0.8333, 0.5117], ["Ga", 0.0, 0.0, 0.5117], ["Ga", 0.1667, 0.3333, 0.5117], ["Ga", 0.3333, 0.6667, 0.5117], ["Ga", 0.3333, 0.1667, 0.5117], ["Ga", 0.5, 0.5, 0.5117], ["Ga", 0.6667, 0.8333, 0.5117], ["Ga", 0.5, 0.0, 0.5117], ["Ga", 0.6667, 0.3333, 0.5117], ["Ga", 0.8333, 0.6667, 0.5117], ["Ga", 0.8333, 0.1667, 0.5117], ["N", 0.1667, 0.6667, 0.4974], ["N", 0.3333, 1.0, 0.4974], ["N", 0.1667, 0.1667, 0.4974], ["N", 0.3333, 0.5, 0.4974], ["N", 0.5, 0.8333, 0.4974], ["N", 0.5, 0.3333, 0.4974], ["N", 0.6667, 0.6667, 0.4974], ["N", 0.8333, 1.0, 0.4974], ["N", 0.6667, 0.1667, 0.4974], ["N", 0.8333, 0.5, 0.4974], ["N", 0.0, 0.8333, 0.4974], ["N", 1.0, 0.3333, 0.4974], ["Ga", 0.1667, 0.6667, 0.4536], ["Ga", 0.3333, 1.0, 0.4536], ["Ga", 0.1667, 0.1667, 0.4536], ["Ga", 0.3333, 0.5, 0.4536], ["Ga", 0.5, 0.8333, 0.4536], ["Ga", 0.5, 0.3333, 0.4536], ["Ga", 0.6667, 0.6667, 0.4536], ["Ga", 0.8333, 1.0, 0.4536], ["Ga", 0.6667, 0.1667, 0.4536], ["Ga", 0.8333, 0.5, 0.4536], ["Ga", 0.0, 0.8333, 0.4536], ["Ga", 1.0, 0.3333, 0.4536], ["N", 0.0, 0.5, 0.4393], ["N", 0.1667, 0.8333, 0.4393], ["N", 0.0, 0.0, 0.4393], ["N", 0.1667, 0.3333, 0.4393], ["N", 0.3333, 0.6667, 0.4393], ["N", 0.3333, 0.1667, 0.4393], ["N", 0.5, 0.5, 0.4393], ["N", 0.6667, 0.8333, 0.4393], ["N", 0.5, 0.0, 0.4393], ["N", 0.6667, 0.3333, 0.4393], ["N", 0.8333, 0.6667, 0.4393], ["N", 0.8333, 0.1667, 0.4393], ["Ga", 0.0, 0.5, 0.3954], ["Ga", 0.1667, 0.8333, 0.3954], ["Ga", 0.0, 0.0, 0.3954], ["Ga", 0.1667, 0.3333, 0.3954], ["Ga", 0.3333, 0.6667, 0.3954], ["Ga", 0.3333, 0.1667, 0.3954], ["Ga", 0.5, 0.5, 0.3954], ["Ga", 0.6667, 0.8333, 0.3954], ["Ga", 0.5, 0.0, 0.3954], ["Ga", 0.6667, 0.3333, 0.3954], ["Ga", 0.8333, 0.6667, 0.3954], ["Ga", 0.8333, 0.1667, 0.3954], ["N", 0.1667, 0.6667, 0.3811], ["N", 0.3333, 1.0, 0.3811], ["N", 0.1667, 0.1667, 0.3811], ["N", 0.3333, 0.5, 0.3811], ["N", 0.5, 0.8333, 0.3811], ["N", 0.5, 0.3333, 0.3811], ["N", 0.6667, 0.6667, 0.3811], ["N", 0.8333, 1.0, 0.3811], ["N", 0.6667, 0.1667, 0.3811], ["N", 0.8333, 0.5, 0.3811], ["N", 0.0, 0.8333, 0.3811], ["N", 1.0, 0.3333, 0.3811], ["H", 0.3333, 1.0, 0.3583], ["H", 0.1667, 0.1667, 0.3583], ["H", 0.3333, 0.5, 0.3583], ["H", 0.5, 0.8333, 0.3583], ["H", 0.6667, 0.6667, 0.3583], ["H", 0.6667, 0.1667, 0.3583], ["H", 0.8333, 0.5, 0.3583], ["H", 0.0, 0.8333, 0.3583], ["H", 1.0, 0.3333, 0.3583], ["Ga", 0.9992, 0.4987, 0.0003], ["Ga", 0.1642, 0.8342, 0.0], ["Ga", 0.0013, 0.0006, 0.003], ["Ga", 0.1661, 0.332, 0.9989], ["Ga", 0.3327, 0.6635, 0.0006], ["Ga", 0.336, 0.1669, 0.0014], ["Ga", 0.4998, 0.504, 0.9987], ["Ga", 0.6684, 0.8346, 0.0001], ["Ga", 0.4964, 0.9956, 0.0013], ["Ga", 0.6654, 0.3329, 0.0009], ["Ga", 0.8333, 0.6689, 0.9993], ["Ga", 0.8334, 0.1652, 0.9985], ["N", 0.1668, 0.6678, 0.0141], ["N", 0.3308, 0.9975, 0.0149], ["N", 0.1675, 0.1671, 0.0149], ["N", 0.3319, 0.4974, 0.0144], ["N", 0.5001, 0.8297, 0.0142], ["N", 0.5013, 0.3378, 0.0139], ["N", 0.6677, 0.6676, 0.0139], ["N", 0.8336, 0.0008, 0.0146], ["N", 0.6667, 0.1659, 0.0141], ["N", 0.8324, 0.502, 0.014], ["N", 0.998, 0.8322, 0.0146], ["N", 0.9988, 0.331, 0.0141], ["Ga", 0.1668, 0.6668, 0.058], ["Ga", 0.3328, 0.9994, 0.0584], ["Ga", 0.1671, 0.1676, 0.0585], ["Ga", 0.3331, 0.4993, 0.058], ["Ga", 0.5001, 0.8326, 0.0582], ["Ga", 0.5005, 0.3346, 0.058], ["Ga", 0.6669, 0.6666, 0.0578], ["Ga", 0.833, 0.0005, 0.0584], ["Ga", 0.6674, 0.1668, 0.058], ["Ga", 0.8334, 0.5005, 0.058], ["Ga", 0.9997, 0.8326, 0.0585], ["Ga", 0.9999, 0.3326, 0.0578], ["N", 0.0, 0.5, 0.0725], ["N", 0.1667, 0.8333, 0.0725], ["N", 0.0, 0.0, 0.0725], ["N", 0.1667, 0.3333, 0.0725], ["N", 0.3333, 0.6667, 0.0725], ["N", 0.3333, 0.1667, 0.0725], ["N", 0.5, 0.5, 0.0725], ["N", 0.6667, 0.8333, 0.0725], ["N", 0.5, 0.0, 0.0725], ["N", 0.6667, 0.3333, 0.0725], ["N", 0.8333, 0.6667, 0.0725], ["N", 0.8333, 0.1667, 0.0725], ["Ga", 0.0, 0.5, 0.1163], ["Ga", 0.1667, 0.8333, 0.1163], ["Ga", 0.0, 0.0, 0.1163], ["Ga", 0.1667, 0.3333, 0.1163], ["Ga", 0.3333, 0.6667, 0.1163], ["Ga", 0.3333, 0.1667, 0.1163], ["Ga", 0.5, 0.5, 0.1163], ["Ga", 0.6667, 0.8333, 0.1163], ["Ga", 0.5, 0.0, 0.1163], ["Ga", 0.6667, 0.3333, 0.1163], ["Ga", 0.8333, 0.6667, 0.1163], ["Ga", 0.8333, 0.1667, 0.1163], ["N", 0.1667, 0.6667, 0.1306], ["N", 0.3333, 1.0, 0.1306], ["N", 0.1667, 0.1667, 0.1306], ["N", 0.3333, 0.5, 0.1306], ["N", 0.5, 0.8333, 0.1306], ["N", 0.5, 0.3333, 0.1306], ["N", 0.6667, 0.6667, 0.1306], ["N", 0.8333, 1.0, 0.1306], ["N", 0.6667, 0.1667, 0.1306], ["N", 0.8333, 0.5, 0.1306], ["N", 0.0, 0.8333, 0.1306], ["N", 1.0, 0.3333, 0.1306], ["Ga", 0.1667, 0.6667, 0.1744], ["Ga", 0.3333, 1.0, 0.1744], ["Ga", 0.1667, 0.1667, 0.1744], ["Ga", 0.3333, 0.5, 0.1744], ["Ga", 0.5, 0.8333, 0.1744], ["Ga", 0.5, 0.3333, 0.1744], ["Ga", 0.6667, 0.6667, 0.1744], ["Ga", 0.8333, 1.0, 0.1744], ["Ga", 0.6667, 0.1667, 0.1744], ["Ga", 0.8333, 0.5, 0.1744], ["Ga", 0.0, 0.8333, 0.1744], ["Ga", 1.0, 0.3333, 0.1744], ["N", 0.0, 0.5, 0.1887], ["N", 0.1667, 0.8333, 0.1887], ["N", 0.0, 0.0, 0.1887], ["N", 0.1667, 0.3333, 0.1887], ["N", 0.3333, 0.6667, 0.1887], ["N", 0.3333, 0.1667, 0.1887], ["N", 0.5, 0.5, 0.1887], ["N", 0.6667, 0.8333, 0.1887], ["N", 0.5, 0.0, 0.1887], ["N", 0.6667, 0.3333, 0.1887], ["N", 0.8333, 0.6667, 0.1887], ["N", 0.8333, 0.1667, 0.1887], ["Ga", 0.0, 0.5, 0.2325], ["Ga", 0.1667, 0.8333, 0.2325], ["Ga", 0.0, 0.0, 0.2325], ["Ga", 0.1667, 0.3333, 0.2325], ["Ga", 0.3333, 0.6667, 0.2325], ["Ga", 0.3333, 0.1667, 0.2325], ["Ga", 0.5, 0.5, 0.2325], ["Ga", 0.6667, 0.8333, 0.2325], ["Ga", 0.5, 0.0, 0.2325], ["Ga", 0.6667, 0.3333, 0.2325], ["Ga", 0.8333, 0.6667, 0.2325], ["Ga", 0.8333, 0.1667, 0.2325], ["N", 0.1667, 0.6667, 0.2468], ["N", 0.3333, 1.0, 0.2468], ["N", 0.1667, 0.1667, 0.2468], ["N", 0.3333, 0.5, 0.2468], ["N", 0.5, 0.8333, 0.2468], ["N", 0.5, 0.3333, 0.2468], ["N", 0.6667, 0.6667, 0.2468], ["N", 0.8333, 1.0, 0.2468], ["N", 0.6667, 0.1667, 0.2468], ["N", 0.8333, 0.5, 0.2468], ["N", 0.0, 0.8333, 0.2468], ["N", 1.0, 0.3333, 0.2468], ["H", 0.3333, 1.0, 0.2697], ["H", 0.1667, 0.1667, 0.2697], ["H", 0.3333, 0.5, 0.2697], ["H", 0.5, 0.8333, 0.2697], ["H", 0.6667, 0.6667, 0.2697], ["H", 0.6667, 0.1667, 0.2697], ["H", 0.8333, 0.5, 0.2697], ["H", 0.0, 0.8333, 0.2697], ["H", 1.0, 0.3333, 0.2697], ["O", 0.0574, 0.684, 0.7582], ["N", 0.8275, 0.4625, 0.849], ["Zr", 0.9206, 0.7583, 0.7584], ["O", 0.0032, 0.153, 0.9116], ["Zr", 0.6516, 0.6847, 0.926], ["O", 0.4924, 0.3705, 0.7206], ["O", 0.1926, 0.4644, 0.7865], ["Ti", 0.1609, 0.1233, 0.7561], ["O", 0.4861, 0.4952, 0.6712], ["O", 0.6652, 0.9804, 0.7768], ["Zr", 0.8203, 0.493, 0.9326], ["N", 0.4149, 0.6924, 0.7345], ["O", 0.4764, 0.5749, 0.9001], ["O", 0.4804, 0.484, 0.8407], ["Zr", 0.1826, 0.9826, 0.862], ["O", 0.3025, 0.777, 0.7844], ["O", 0.6075, 0.8783, 0.8396], ["O", 0.1181, 0.5171, 0.7319], ["N", 0.3517, 0.9385, 0.8453], ["Ti", 0.0426, 0.3527, 0.8105], ["Ti", 0.7678, 0.4017, 0.8108], ["O", 0.1479, 0.9819, 0.9075], ["N", 0.1425, 0.4902, 0.9089], ["Zr", 0.0173, 0.5363, 0.8724], ["Zr", 0.4704, 0.14, 0.8262], ["O", 0.6489, 0.6778, 0.7185], ["Ti", 0.9544, 0.8893, 0.8172], ["O", 0.7038, 0.8481, 0.9584], ["O", 0.2891, 0.8616, 0.7221], ["Zr", 0.3718, 0.0275, 0.6967], ["O", 0.9454, 0.4383, 0.7946], ["O", 0.8339, 0.675, 0.9559], ["O", 0.715, 0.326, 0.7655], ["N", 0.683, 0.1888, 0.8228], ["Zr", 0.0657, 0.3655, 0.6984], ["N", 0.9916, 0.4926, 0.958], ["O", 0.134, 0.8183, 0.9583], ["Ti", 0.3288, 0.2969, 0.6934], ["O", 0.5639, 0.275, 0.8675], ["N", 0.313, 0.1812, 0.843], ["Zr", 0.6727, 0.5195, 0.6971], ["O", 0.0518, 0.1913, 0.7387], ["N", 0.7762, 0.7924, 0.7835], ["N", 0.8144, 0.0839, 0.8609], ["Zr", 0.3158, 0.4922, 0.9304], ["O", 0.173, 0.2938, 0.6687], ["Ti", 0.9975, 0.3502, 0.9352], ["N", 0.1659, 0.324, 0.9561], ["O", 0.1794, 0.8997, 0.6687], ["Zr", 0.5142, 0.2644, 0.7595], ["N", 0.9517, 0.9777, 0.6696], ["Zr", 0.4952, 0.4039, 0.8805], ["Zr", 0.6605, 0.6115, 0.81], ["Ti", 0.8612, 0.9983, 0.9378], ["O", 0.6706, 0.5158, 0.9075], ["O", 0.6255, 0.8365, 0.8973], ["O", 0.373, 0.1944, 0.6664], ["Zr", 0.1934, 0.1621, 0.9352], ["O", 0.3335, 0.1662, 0.9607], ["N", 0.8507, 0.3497, 0.9084], ["Ti", 0.2467, 0.7182, 0.7464], ["O", 0.5048, 0.5453, 0.9579], ["N", 0.0544, 0.9601, 0.7779], ["O", 0.6894, 0.3621, 0.6708], ["Zr", 0.484, 0.8913, 0.8771], ["N", 0.2355, 0.1111, 0.7159], ["O", 0.525, 0.0385, 0.6688], ["N", 0.9189, 0.1702, 0.798], ["N", 0.854, 0.8546, 0.9093], ["Ti", 0.9947, 0.8176, 0.9275], ["O", 0.5413, 0.1518, 0.7217], ["Ti", 0.0772, 0.9589, 0.6918], ["O", 0.4157, 0.0944, 0.7833], ["Zr", 0.6444, 0.1429, 0.9387], ["O", 0.9445, 0.8416, 0.7174], ["O", 0.7955, 0.6771, 0.6691], ["O", 0.7735, 0.7569, 0.8424], ["O", 0.9794, 0.3457, 0.8522], ["O", 0.3165, 0.6459, 0.9587], ["Ti", 0.7797, 0.8442, 0.6917], ["O", 0.8435, 0.1789, 0.6679], ["Ti", 0.3353, 0.3251, 0.8187], ["O", 0.0231, 0.4698, 0.6696], ["Ti", 0.4623, 0.6543, 0.6926], ["N", 0.0756, 0.8254, 0.8294], ["O", 0.3305, 0.649, 0.6693], ["Zr", 0.0266, 0.1914, 0.8668], ["N", 0.5885, 0.0786, 0.896], ["Zr", 0.9166, 0.4689, 0.75], ["O", 0.3172, 0.787, 0.9025], ["O", 0.176, 0.3173, 0.8337], ["Ti", 0.7665, 0.8919, 0.8682], ["Ti", 0.7318, 0.0523, 0.8175], ["O", 0.3096, 0.3079, 0.904], ["O", 0.6696, 0.3279, 0.9586], ["Zr", 0.7431, 0.2451, 0.8692], ["Zr", 0.7079, 0.2073, 0.6908], ["O", 0.8147, 0.5543, 0.7285], ["O", 0.1715, 0.6322, 0.8426], ["N", 0.9985, 0.6701, 0.9075], ["N", 0.6209, 0.8048, 0.6707], ["Zr", 0.3258, 0.4819, 0.7567], ["O", 0.4959, 0.9919, 0.9607], ["N", 0.0054, 0.0068, 0.851], ["O", 0.5647, 0.3609, 0.8049], ["N", 0.8282, 0.1491, 0.9547], ["Zr", 0.1805, 0.6847, 0.9343], ["Zr", 0.6181, 0.7929, 0.7568], ["O", 0.0052, 0.9962, 0.9592], ["O", 0.5094, 0.5925, 0.7801], ["O", 0.7624, 0.9478, 0.7258], ["O", 0.2836, 0.4258, 0.713], ["Zr", 0.8541, 0.1237, 0.7527], ["Ti", 0.2221, 0.7862, 0.8203], ["N", 0.8664, 0.2804, 0.7242], ["O", 0.8099, 0.5802, 0.7913], ["N", 0.3136, 0.287, 0.7748]]}, "structure_after_r2scan": {"lattice_angstrom": [[9.567, 5.524, 0.0], [-9.567, 5.524, 0.0], [0.0, 0.0, 44.68]], "sites_fractional": [["Ga", 0.0039, 0.4982, 0.6297], ["Ga", 0.1669, 0.8401, 0.628], ["Ga", 0.9927, 0.9986, 0.6283], ["Ga", 0.1672, 0.3276, 0.6278], ["Ga", 0.3312, 0.6661, 0.6284], ["Ga", 0.3372, 0.1691, 0.6258], ["Ga", 0.4985, 0.5023, 0.6285], ["Ga", 0.6592, 0.8312, 0.629], ["Ga", 0.5048, 0.0043, 0.6271], ["Ga", 0.67, 0.3395, 0.6278], ["Ga", 0.8302, 0.6701, 0.6282], ["Ga", 0.837, 0.1676, 0.6264], ["N", 0.1659, 0.6706, 0.6151], ["N", 0.3368, 0.0019, 0.6132], ["N", 0.1653, 0.1608, 0.6132], ["N", 0.3313, 0.4985, 0.6138], ["N", 0.4959, 0.8342, 0.6135], ["N", 0.5042, 0.3391, 0.6133], ["N", 0.663, 0.6669, 0.6132], ["N", 0.8267, 0.9967, 0.613], ["N", 0.67, 0.1729, 0.6134], ["N", 0.8386, 0.5048, 0.615], ["N", 0.9981, 0.8337, 0.6138], ["N", 0.0044, 0.3337, 0.613], ["Ga", 0.1665, 0.6672, 0.5707], ["Ga", 0.3338, 0.9999, 0.5696], ["Ga", 0.1659, 0.1657, 0.5697], ["Ga", 0.3332, 0.4997, 0.5701], ["Ga", 0.4997, 0.8333, 0.57], ["Ga", 0.5012, 0.335, 0.5697], ["Ga", 0.666, 0.6668, 0.57], ["Ga", 0.8321, 0.9991, 0.5698], ["Ga", 0.6672, 0.1677, 0.5698], ["Ga", 0.8347, 0.5012, 0.5706], ["Ga", 0.9995, 0.8334, 0.5701], ["Ga", 0.001, 0.3337, 0.5698], ["N", 0.0, 0.5, 0.5555], ["N", 0.1667, 0.8333, 0.5555], ["N", 0.0, 0.0, 0.5555], ["N", 0.1667, 0.3333, 0.5555], ["N", 0.3333, 0.6667, 0.5555], ["N", 0.3333, 0.1667, 0.5555], ["N", 0.5, 0.5, 0.5555], ["N", 0.6667, 0.8333, 0.5555], ["N", 0.5, 0.0, 0.5555], ["N", 0.6667, 0.3333, 0.5555], ["N", 0.8333, 0.6667, 0.5555], ["N", 0.8333, 0.1667, 0.5555], ["Ga", 0.0, 0.5, 0.5117], ["Ga", 0.1667, 0.8333, 0.5117], ["Ga", 0.0, 0.0, 0.5117], ["Ga", 0.1667, 0.3333, 0.5117], ["Ga", 0.3333, 0.6667, 0.5117], ["Ga", 0.3333, 0.1667, 0.5117], ["Ga", 0.5, 0.5, 0.5117], ["Ga", 0.6667, 0.8333, 0.5117], ["Ga", 0.5, 0.0, 0.5117], ["Ga", 0.6667, 0.3333, 0.5117], ["Ga", 0.8333, 0.6667, 0.5117], ["Ga", 0.8333, 0.1667, 0.5117], ["N", 0.1667, 0.6667, 0.4974], ["N", 0.3333, 1.0, 0.4974], ["N", 0.1667, 0.1667, 0.4974], ["N", 0.3333, 0.5, 0.4974], ["N", 0.5, 0.8333, 0.4974], ["N", 0.5, 0.3333, 0.4974], ["N", 0.6667, 0.6667, 0.4974], ["N", 0.8333, 1.0, 0.4974], ["N", 0.6667, 0.1667, 0.4974], ["N", 0.8333, 0.5, 0.4974], ["N", 0.0, 0.8333, 0.4974], ["N", 1.0, 0.3333, 0.4974], ["Ga", 0.1667, 0.6667, 0.4536], ["Ga", 0.3333, 1.0, 0.4536], ["Ga", 0.1667, 0.1667, 0.4536], ["Ga", 0.3333, 0.5, 0.4536], ["Ga", 0.5, 0.8333, 0.4536], ["Ga", 0.5, 0.3333, 0.4536], ["Ga", 0.6667, 0.6667, 0.4536], ["Ga", 0.8333, 1.0, 0.4536], ["Ga", 0.6667, 0.1667, 0.4536], ["Ga", 0.8333, 0.5, 0.4536], ["Ga", 0.0, 0.8333, 0.4536], ["Ga", 1.0, 0.3333, 0.4536], ["N", 0.0, 0.5, 0.4393], ["N", 0.1667, 0.8333, 0.4393], ["N", 0.0, 0.0, 0.4393], ["N", 0.1667, 0.3333, 0.4393], ["N", 0.3333, 0.6667, 0.4393], ["N", 0.3333, 0.1667, 0.4393], ["N", 0.5, 0.5, 0.4393], ["N", 0.6667, 0.8333, 0.4393], ["N", 0.5, 0.0, 0.4393], ["N", 0.6667, 0.3333, 0.4393], ["N", 0.8333, 0.6667, 0.4393], ["N", 0.8333, 0.1667, 0.4393], ["Ga", 0.0, 0.5, 0.3954], ["Ga", 0.1667, 0.8333, 0.3954], ["Ga", 0.0, 0.0, 0.3954], ["Ga", 0.1667, 0.3333, 0.3954], ["Ga", 0.3333, 0.6667, 0.3954], ["Ga", 0.3333, 0.1667, 0.3954], ["Ga", 0.5, 0.5, 0.3954], ["Ga", 0.6667, 0.8333, 0.3954], ["Ga", 0.5, 0.0, 0.3954], ["Ga", 0.6667, 0.3333, 0.3954], ["Ga", 0.8333, 0.6667, 0.3954], ["Ga", 0.8333, 0.1667, 0.3954], ["N", 0.1667, 0.6667, 0.3811], ["N", 0.3333, 1.0, 0.3811], ["N", 0.1667, 0.1667, 0.3811], ["N", 0.3333, 0.5, 0.3811], ["N", 0.5, 0.8333, 0.3811], ["N", 0.5, 0.3333, 0.3811], ["N", 0.6667, 0.6667, 0.3811], ["N", 0.8333, 1.0, 0.3811], ["N", 0.6667, 0.1667, 0.3811], ["N", 0.8333, 0.5, 0.3811], ["N", 0.0, 0.8333, 0.3811], ["N", 1.0, 0.3333, 0.3811], ["H", 0.3333, 1.0, 0.3583], ["H", 0.1667, 0.1667, 0.3583], ["H", 0.3333, 0.5, 0.3583], ["H", 0.5, 0.8333, 0.3583], ["H", 0.6667, 0.6667, 0.3583], ["H", 0.6667, 0.1667, 0.3583], ["H", 0.8333, 0.5, 0.3583], ["H", 0.0, 0.8333, 0.3583], ["H", 1.0, 0.3333, 0.3583], ["Ga", 0.9996, 0.4976, 0.0], ["Ga", 0.1645, 0.8332, 0.9999], ["Ga", 0.0013, 0.9994, 0.0026], ["Ga", 0.1665, 0.3311, 0.9987], ["Ga", 0.3333, 0.6629, 0.0005], ["Ga", 0.336, 0.1661, 0.0015], ["Ga", 0.5004, 0.5036, 0.9988], ["Ga", 0.6688, 0.8335, 0.9996], ["Ga", 0.4967, 0.9953, 0.0012], ["Ga", 0.6658, 0.3324, 0.0008], ["Ga", 0.8335, 0.6677, 0.999], ["Ga", 0.8337, 0.1637, 0.9984], ["N", 0.1674, 0.6671, 0.0141], ["N", 0.331, 0.9968, 0.015], ["N", 0.1675, 0.1659, 0.015], ["N", 0.3325, 0.4971, 0.0145], ["N", 0.5009, 0.8294, 0.0141], ["N", 0.5016, 0.3372, 0.0139], ["N", 0.6684, 0.6672, 0.0139], ["N", 0.8339, 0.9993, 0.0146], ["N", 0.6671, 0.1655, 0.0142], ["N", 0.833, 0.5013, 0.0139], ["N", 0.9983, 0.8312, 0.0145], ["N", 0.9992, 0.3302, 0.0142], ["Ga", 0.1668, 0.6668, 0.0578], ["Ga", 0.3328, 0.9993, 0.0583], ["Ga", 0.1669, 0.1675, 0.0583], ["Ga", 0.3331, 0.4992, 0.0579], ["Ga", 0.5002, 0.8325, 0.058], ["Ga", 0.5005, 0.3347, 0.0579], ["Ga", 0.667, 0.6667, 0.0576], ["Ga", 0.833, 0.0004, 0.0582], ["Ga", 0.6675, 0.1668, 0.0579], ["Ga", 0.8335, 0.5006, 0.0578], ["Ga", 0.9996, 0.8326, 0.0583], ["Ga", 1.0, 0.3325, 0.0576], ["N", 0.0, 0.5, 0.0725], ["N", 0.1667, 0.8333, 0.0725], ["N", 0.0, 0.0, 0.0725], ["N", 0.1667, 0.3333, 0.0725], ["N", 0.3333, 0.6667, 0.0725], ["N", 0.3333, 0.1667, 0.0725], ["N", 0.5, 0.5, 0.0725], ["N", 0.6667, 0.8333, 0.0725], ["N", 0.5, 0.0, 0.0725], ["N", 0.6667, 0.3333, 0.0725], ["N", 0.8333, 0.6667, 0.0725], ["N", 0.8333, 0.1667, 0.0725], ["Ga", 0.0, 0.5, 0.1163], ["Ga", 0.1667, 0.8333, 0.1163], ["Ga", 0.0, 0.0, 0.1163], ["Ga", 0.1667, 0.3333, 0.1163], ["Ga", 0.3333, 0.6667, 0.1163], ["Ga", 0.3333, 0.1667, 0.1163], ["Ga", 0.5, 0.5, 0.1163], ["Ga", 0.6667, 0.8333, 0.1163], ["Ga", 0.5, 0.0, 0.1163], ["Ga", 0.6667, 0.3333, 0.1163], ["Ga", 0.8333, 0.6667, 0.1163], ["Ga", 0.8333, 0.1667, 0.1163], ["N", 0.1667, 0.6667, 0.1306], ["N", 0.3333, 1.0, 0.1306], ["N", 0.1667, 0.1667, 0.1306], ["N", 0.3333, 0.5, 0.1306], ["N", 0.5, 0.8333, 0.1306], ["N", 0.5, 0.3333, 0.1306], ["N", 0.6667, 0.6667, 0.1306], ["N", 0.8333, 1.0, 0.1306], ["N", 0.6667, 0.1667, 0.1306], ["N", 0.8333, 0.5, 0.1306], ["N", 0.0, 0.8333, 0.1306], ["N", 1.0, 0.3333, 0.1306], ["Ga", 0.1667, 0.6667, 0.1744], ["Ga", 0.3333, 1.0, 0.1744], ["Ga", 0.1667, 0.1667, 0.1744], ["Ga", 0.3333, 0.5, 0.1744], ["Ga", 0.5, 0.8333, 0.1744], ["Ga", 0.5, 0.3333, 0.1744], ["Ga", 0.6667, 0.6667, 0.1744], ["Ga", 0.8333, 1.0, 0.1744], ["Ga", 0.6667, 0.1667, 0.1744], ["Ga", 0.8333, 0.5, 0.1744], ["Ga", 0.0, 0.8333, 0.1744], ["Ga", 1.0, 0.3333, 0.1744], ["N", 0.0, 0.5, 0.1887], ["N", 0.1667, 0.8333, 0.1887], ["N", 0.0, 0.0, 0.1887], ["N", 0.1667, 0.3333, 0.1887], ["N", 0.3333, 0.6667, 0.1887], ["N", 0.3333, 0.1667, 0.1887], ["N", 0.5, 0.5, 0.1887], ["N", 0.6667, 0.8333, 0.1887], ["N", 0.5, 0.0, 0.1887], ["N", 0.6667, 0.3333, 0.1887], ["N", 0.8333, 0.6667, 0.1887], ["N", 0.8333, 0.1667, 0.1887], ["Ga", 0.0, 0.5, 0.2325], ["Ga", 0.1667, 0.8333, 0.2325], ["Ga", 0.0, 0.0, 0.2325], ["Ga", 0.1667, 0.3333, 0.2325], ["Ga", 0.3333, 0.6667, 0.2325], ["Ga", 0.3333, 0.1667, 0.2325], ["Ga", 0.5, 0.5, 0.2325], ["Ga", 0.6667, 0.8333, 0.2325], ["Ga", 0.5, 0.0, 0.2325], ["Ga", 0.6667, 0.3333, 0.2325], ["Ga", 0.8333, 0.6667, 0.2325], ["Ga", 0.8333, 0.1667, 0.2325], ["N", 0.1667, 0.6667, 0.2468], ["N", 0.3333, 1.0, 0.2468], ["N", 0.1667, 0.1667, 0.2468], ["N", 0.3333, 0.5, 0.2468], ["N", 0.5, 0.8333, 0.2468], ["N", 0.5, 0.3333, 0.2468], ["N", 0.6667, 0.6667, 0.2468], ["N", 0.8333, 1.0, 0.2468], ["N", 0.6667, 0.1667, 0.2468], ["N", 0.8333, 0.5, 0.2468], ["N", 0.0, 0.8333, 0.2468], ["N", 1.0, 0.3333, 0.2468], ["H", 0.3333, 1.0, 0.2697], ["H", 0.1667, 0.1667, 0.2697], ["H", 0.3333, 0.5, 0.2697], ["H", 0.5, 0.8333, 0.2697], ["H", 0.6667, 0.6667, 0.2697], ["H", 0.6667, 0.1667, 0.2697], ["H", 0.8333, 0.5, 0.2697], ["H", 0.0, 0.8333, 0.2697], ["H", 1.0, 0.3333, 0.2697], ["O", 0.0595, 0.6812, 0.7579], ["N", 0.8327, 0.4599, 0.849], ["Zr", 0.9219, 0.7542, 0.7589], ["O", 0.0048, 0.1483, 0.9116], ["Zr", 0.6519, 0.6814, 0.9259], ["O", 0.4923, 0.368, 0.7209], ["O", 0.1959, 0.4579, 0.7864], ["Ti", 0.1646, 0.1165, 0.7568], ["O", 0.4881, 0.4935, 0.6712], ["O", 0.6695, 0.9768, 0.7776], ["Zr", 0.82, 0.4911, 0.9321], ["N", 0.4168, 0.6874, 0.7342], ["O", 0.4758, 0.5693, 0.9002], ["O", 0.4851, 0.4815, 0.8409], ["Zr", 0.1893, 0.9794, 0.8627], ["O", 0.3061, 0.7731, 0.7841], ["O", 0.6117, 0.8727, 0.84], ["O", 0.121, 0.5158, 0.7318], ["N", 0.3568, 0.9369, 0.8455], ["Ti", 0.0471, 0.3516, 0.8113], ["Ti", 0.7744, 0.4007, 0.8112], ["O", 0.1502, 0.9797, 0.9079], ["N", 0.1444, 0.4888, 0.9093], ["Zr", 0.0241, 0.5367, 0.8722], ["Zr", 0.4752, 0.1382, 0.8262], ["O", 0.6498, 0.6766, 0.7183], ["Ti", 0.9583, 0.8801, 0.8185], ["O", 0.7035, 0.8451, 0.9583], ["O", 0.2904, 0.8584, 0.7219], ["Zr", 0.3739, 0.0246, 0.6968], ["O", 0.9527, 0.4386, 0.7949], ["O", 0.8335, 0.6705, 0.9561], ["O", 0.7206, 0.3193, 0.7662], ["N", 0.6863, 0.1851, 0.8235], ["Zr", 0.0687, 0.3678, 0.6978], ["N", 0.9935, 0.4914, 0.9579], ["O", 0.1348, 0.8158, 0.9585], ["Ti", 0.3286, 0.2927, 0.694], ["O", 0.5687, 0.2718, 0.868], ["N", 0.3177, 0.179, 0.8433], ["Zr", 0.6743, 0.5188, 0.6972], ["O", 0.0546, 0.1848, 0.7407], ["N", 0.7765, 0.7871, 0.7832], ["N", 0.8179, 0.0776, 0.8612], ["Zr", 0.3168, 0.4885, 0.9304], ["O", 0.1733, 0.2933, 0.6686], ["Ti", 0.9985, 0.3494, 0.9356], ["N", 0.1647, 0.3209, 0.9562], ["O", 0.1816, 0.8968, 0.6686], ["Zr", 0.5207, 0.2629, 0.7597], ["N", 0.9542, 0.9757, 0.6701], ["Zr", 0.495, 0.3976, 0.8804], ["Zr", 0.6624, 0.6061, 0.8097], ["Ti", 0.8614, 0.9955, 0.9374], ["O", 0.6704, 0.5121, 0.9076], ["O", 0.6268, 0.8303, 0.8974], ["O", 0.3727, 0.1912, 0.6666], ["Zr", 0.1926, 0.1587, 0.9354], ["O", 0.3325, 0.1637, 0.9611], ["N", 0.8512, 0.3461, 0.9092], ["Ti", 0.2482, 0.7141, 0.7462], ["O", 0.5041, 0.542, 0.9581], ["N", 0.0576, 0.9533, 0.7783], ["O", 0.6898, 0.3592, 0.6709], ["Zr", 0.4868, 0.8869, 0.8775], ["N", 0.2353, 0.1062, 0.7157], ["O", 0.5266, 0.0367, 0.6686], ["N", 0.9222, 0.1688, 0.7989], ["N", 0.855, 0.8507, 0.9097], ["Ti", 0.9967, 0.8153, 0.9273], ["O", 0.5428, 0.1505, 0.7216], ["Ti", 0.0773, 0.9515, 0.6923], ["O", 0.4225, 0.093, 0.7833], ["Zr", 0.6467, 0.1423, 0.939], ["O", 0.943, 0.835, 0.7175], ["O", 0.7974, 0.6736, 0.6689], ["O", 0.7794, 0.754, 0.8419], ["O", 0.9822, 0.3417, 0.8534], ["O", 0.3171, 0.644, 0.9588], ["Ti", 0.7813, 0.8459, 0.6922], ["O", 0.8442, 0.1791, 0.6673], ["Ti", 0.3386, 0.3227, 0.819], ["O", 0.0259, 0.4724, 0.6694], ["Ti", 0.4623, 0.6508, 0.6929], ["N", 0.0821, 0.8198, 0.8305], ["O", 0.3322, 0.6471, 0.6693], ["Zr", 0.0309, 0.1871, 0.867], ["N", 0.5947, 0.0745, 0.8964], ["Zr", 0.9194, 0.4662, 0.7504], ["O", 0.3179, 0.7851, 0.9023], ["O", 0.1794, 0.3141, 0.8345], ["Ti", 0.7658, 0.8865, 0.8677], ["Ti", 0.7355, 0.0498, 0.8176], ["O", 0.3098, 0.3034, 0.9044], ["O", 0.6713, 0.3274, 0.9588], ["Zr", 0.7474, 0.242, 0.8698], ["Zr", 0.7105, 0.2058, 0.6912], ["O", 0.8129, 0.5472, 0.7287], ["O", 0.1793, 0.6277, 0.8423], ["N", 0.0006, 0.6673, 0.9074], ["N", 0.6233, 0.8029, 0.6709], ["Zr", 0.3286, 0.4749, 0.7568], ["O", 0.4969, 0.9918, 0.9608], ["N", 0.0124, 0.0025, 0.8508], ["O", 0.5694, 0.3591, 0.8049], ["N", 0.8301, 0.1471, 0.9551], ["Zr", 0.1825, 0.6833, 0.9344], ["Zr", 0.6194, 0.789, 0.7571], ["O", 0.0047, 0.9948, 0.9594], ["O", 0.5107, 0.5879, 0.7803], ["O", 0.7629, 0.9476, 0.726], ["O", 0.2845, 0.4225, 0.7128], ["Zr", 0.8578, 0.1222, 0.7532], ["Ti", 0.2292, 0.7832, 0.8205], ["N", 0.8709, 0.2785, 0.7239], ["O", 0.8152, 0.5777, 0.7915], ["N", 0.3175, 0.2818, 0.7752]]}, "definitions": "The barrier for holes is the channel's valence edge less the insulator's, and that for electrons is the insulator's conduction edge less the channel's. By our own rule, the glass's valence edge passes over one filled level for every 20 anions, which in oxides usually puts it 0.2 to 0.7 eV under the highest, and with nitrogen can put it further. Its conduction edge passes over up to as many empty levels that are spread over fewer than ten atoms.", "run_times": ["r²SCAN and HSE06 on the channel's crystal (4 atoms): 11 s on 16 vCPUs (Intel Xeon).", "melt, quench and vibrations of the glass with PET-MAD, 6 runs (104 atoms): 2,060 to 2,175 s each on 4 vCPUs (AMD EPYC).", "r²SCAN relaxation of the glass in the DFT code, 6 runs (104 atoms): 117 to 551 s each on 16 vCPUs (AMD EPYC, Intel Xeon).", "levels of the glass in the DFT code, once with HSE06 and twice with dielectric-dependent PBE0, 6 runs (104 atoms): 283 to 658 s each on 16 vCPUs (AMD EPYC, Intel Xeon).", "melt and quench of the insulator on the channel with PET-MAD, 10 runs (285 atoms): 1,115 to 1,453 s each on 16 vCPUs (AMD EPYC, Intel Xeon).", "r²SCAN relaxation of the stack in the DFT code, 10 runs (375 atoms): 290 to 982 s each on 16 vCPUs (AMD EPYC, Intel Xeon)."]}